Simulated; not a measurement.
{"formula": "Fe2PtO6", "space_group": "Pnnm", "property": "band gap", "method": {"name": "HSE06, without phonons or spin–orbit coupling", "program": "dft", "known_error": "In our tests on 44 magnetic insulators of 3d metals, HSE06 missed the measured gap, mostly an edge of absorption, by 0.7 eV on average, and was usually too wide."}, "notes": ["Those differ slightly, which adds to the error of any difference between the runs, and can by itself fail a check.", "HSE06's band edges were sought on its k-mesh, at points where the ground state's bands lie at or near their edges, and where its own levels pointed to a narrower gap. So a place that symmetry doesn't fix is usually taken from those bands, and is only rough.", "HSE06 can hold up moments and open a false gap in a compound that is really a metal, as many with one d electron or a mixed valence are.", "HSE06 with spin–orbit coupling isn't set up here for magnets.", "Spin–orbit coupling, which is left out, may change this gap.", "Coordinates of k are in the reciprocal axes of the conventional cell.", "The remaining notes are on the crystal's structure and ground state.", "r²SCAN+U can choose the wrong magnetic order, or give one to a crystal that really has none."], "caution": "The crystal's structure or ground state is in some doubt; see the notes after the results.", "values": {"band_gap_eV": 0.58, "gap_type": "indirect", "valence_top_at": "near k = (0.37, 0, 0)", "conduction_bottom_at": "near k = (0, 0.1, 0)", "least_direct_gap_eV": 0.62, "least_direct_gap_at": "near k = (0, 0.1, 0)", "band_gap_with_spin_orbit_eV": null, "sizes_of_the_largest_moments_within_atomic_spheres_μB": {"Fe": 3.57}}, "structure": {"cell": {"a": 4.49, "b": 5.178, "c": 8.356}, "sites": [["Fe", "4e", 0, 0, 0.1894], ["Pt", "2c", 0, 0.5, 0], ["O", "4g", 0.2014, 0.1634, 0], ["O", "8h", 0.2432, 0.6695, 0.166]], "relaxed_in": "r²SCAN+U (U = 2.5 eV on Fe)", "starting_structure": "a calculated one from the Alexandria database"}, "ground_state": {"method": "r²SCAN+U", "program": "dft", "energy_above_hull_meV_per_atom": 120, "band_gap_eV": 0.0, "band_gap_with_spin_orbit_eV": 0.0, "magnetic_order": "antiferromagnetic"}, "notes_on_the_results": {"notes": ["The structure was relaxed as a metal's, since r²SCAN+U leaves it no gap.", "The remaining notes are on the crystal's structure and ground state.", "The crystal comes out as a metal with its U, which suits insulators: a U favours moments, and an order of charges or orbitals that would open a gap can be missed."]}, "run_times": {"this_property": ["HSE06 single point with band energies, 3 runs (18 atoms, 72 k-points, spin-polarised): from 2.1 min (bands at 4 k-points) to 2.4 min (bands at 7 k-points) on 16 vCPUs (AMD EPYC), summing to 6.8 min.", "PBEsol+U single point, 2 runs (18 atoms, 18 k-points, spin-polarised): 13 to 14 s each on 4 vCPUs (AMD EPYC).", "PBEsol+U search for the lowest filling of the orbitals (18 atoms, 18 k-points, spin-polarised, light settings): 17 s on 4 vCPUs (AMD EPYC).", "HSE06 single point with band energies (18 atoms, 72 k-points, bands at 13 k-points, spin-polarised): 14 min on 16 vCPUs (Intel Xeon).", "Together these used 5.7 vCPU-hours."]}}